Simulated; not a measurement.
{"formula": "MgNiN", "space_group": "P4/mmm", "property": "magnetic ground state among collinear orders", "method": {"name": "r²SCAN", "program": "dft", "known_error": "On metals of V to Ni other than oxides and halides in our tests, it told rightly whether a magnet has a net moment or is an antiferromagnet in 82 of 96, made strong magnets' net moments 14% too large on average, and gave moments to 13 of 22 that have no magnetic order. Its competing phases and elements may have used any of our builds. Put on one zero, their energies agreed within 0.13 meV per atom in nine of ten, but about one magnetic run in fifty ended in another state."}, "notes": ["The moments are spins alone, and a site's is that within a sphere whose radius is about 0.4 of its atom's shortest bond.", "Plain r²SCAN's moments in the antiferromagnetic metals that we tested were about right where the measured ones are large, but 1 to 2 μB too high where those are about 2 μB or less. Plain r²SCAN also gives moments, small or large, to many metals that have no magnetic order."], "caution": "Some of these results are doubtful; see the notes after them.", "values": {"magnetic_order": "antiferromagnetic", "kind_of_order_is_decided_in_this_method": true, "net_moment_μB_per_formula_unit": 0.0, "site_moments_μB": {"Ni": [0.55, -0.55], "N": [0.22, -0.22, 0.0]}, "list_of_orders": [{"order": "spins opposed in all of the Ni–Ni pairs at 3.10 Å and none at 3.58 Å", "energy_meV_per_magnetic_atom": -6.7}, {"order": "spins opposed in half of the Ni–Ni pairs at 3.10 Å and none at 3.58 Å", "energy_meV_per_magnetic_atom": -6.1}, {"order": "parallel spins (0.7 μB on Ni)", "energy_meV_per_magnetic_atom": 0}, {"order": "the ground state's order (spins opposed in all of the Ni–Ni pairs at 3.10 Å and half at 3.58 Å)", "energy_meV_per_magnetic_atom": 1.1}]}, "structure": {"cell": {"a": 3.114, "c": 3.557}, "sites": [["Mg", "1a", 0, 0, 0], ["Ni", "1d", 0.5, 0.5, 0.5], ["N", "1c", 0.5, 0.5, 0]], "relaxed_in": "r²SCAN", "starting_structure": "a calculated one from the Alexandria database"}, "ground_state": {"method": "r²SCAN", "program": "dft", "energy_above_hull_meV_per_atom": 69}, "notes_on_the_results": {"notes": ["By their coarse meshes of k-points, the list's energies can be several meV off.", "Spins are opposed in all of the Ni–Ni pairs at 3.11 Å and in half at 3.56 Å. The pairs that N bridges at over 140° are Ni–N–Ni at 3.56 Å (180°), half opposed.", "This is the lowest state found from eight collinear starts. The list's distances and energies, per Ni, are from rougher runs with fewer k-points, on the structure relaxed from parallel spins. With the two compared states relaxed and with the full k-points, this state lies 7.3 meV per Ni below parallel spins. The order that is lowest in the list ends 2.5 meV per Ni above this one. The list leaves out the state without moments, which lies at +52.", "In its magnetic order, a distortion shifts atoms by up to 0.01 Å, which is averaged out in the structure that is given.", "Without a U, r²SCAN may turn an insulating nitride with moments into a metal: in our tests HSE06 opened a gap of over 0.3 eV in 12 of 40 such metals."]}}